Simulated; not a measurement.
{"material": "amorphous Ta₅₃La₂₁Si₁₈Ti₈ oxide", "nominal_atomic_percent": {"La": 6.65, "O": 68.35, "Si": 5.7, "Ta": 16.77, "Ti": 2.53}, "how_its_cells_were_made": "The learned potential PET-MAD-S 1.6 cooled 6 melts of about 100 atoms (starting temperature 4000 to 4400 K) at 88 to 96 K/ps, with its pressure corrected to DFT's, to 45% of their starting temperature, and then to 300 K in a few ps. VASP, in r²SCAN+rVV10 without spin, then relaxed each glass's atoms and volume at 0 K. Springs kept the hot anions from pairing. So fast a quench leaves more disorder than a real glass has, and the composition may really crystallise or unmix.", "cell": "Number 4 of 5. One cell's values scatter about the glass's.", "atoms_in_the_cell": {"La": 7, "O": 69, "Si": 5, "Ta": 17, "Ti": 3}, "structure": {"method": "A learned potential's quench, last relaxed in r²SCAN+rVV10 by our DFT code.", "cubic_cell_side_angstrom": 11.244, "positions_angstrom": {"La": [[3.62, 8.52, 4.49], [4.4, 0.09, 9.76], [3.93, 5.38, 11.06], [5.7, 2.87, 6.91], [8.67, 1.91, 2.14], [10.68, 5.55, 6.56], [8.46, 10.25, 0.18]], "O": [[6.16, 2.66, 2.99], [2.72, 10.04, 5.92], [10.08, 1.97, 7.97], [4.94, 2.1, 0.03], [11.16, 3.31, 9.98], [7.85, 1.04, 6.98], [0.89, 8.29, 9.28], [10.47, 3.78, 1.25], [0.41, 5.71, 8.84], [6.91, 0.18, 2.09], [0.69, 5.67, 2.25], [4.5, 8.89, 2.39], [2.07, 1.48, 5.47], [7.93, 9.86, 4.55], [1.16, 1.21, 9.01], [4.94, 10.63, 4.64], [4.4, 4.23, 4.3], [8.01, 3.18, 8.88], [4.18, 8.0, 11.06], [3.15, 3.91, 9.41], [8.84, 3.88, 3.32], [2.07, 6.72, 0.17], [3.06, 6.52, 8.9], [11.15, 9.95, 0.5], [10.12, 0.09, 9.75], [10.44, 0.62, 5.09], [1.07, 8.22, 2.16], [10.78, 7.04, 0.3], [7.71, 7.26, 4.48], [7.02, 4.87, 5.21], [9.77, 8.51, 3.25], [6.36, 5.19, 2.61], [8.59, 5.77, 10.23], [7.6, 3.55, 0.74], [5.01, 7.0, 5.7], [6.03, 5.28, 7.72], [7.65, 1.21, 4.39], [2.84, 6.42, 3.87], [7.35, 8.64, 2.15], [9.65, 10.97, 2.25], [8.48, 5.51, 7.33], [2.2, 10.07, 10.31], [10.81, 2.48, 3.44], [1.08, 4.2, 4.45], [3.53, 4.25, 6.74], [0.09, 1.45, 0.54], [4.92, 1.76, 5.15], [9.99, 7.55, 7.78], [8.68, 6.08, 1.94], [9.98, 5.69, 4.35], [4.27, 0.91, 2.37], [1.01, 10.7, 3.44], [6.19, 6.7, 0.49], [6.05, 9.93, 11.16], [4.18, 3.91, 1.76], [1.86, 3.47, 0.61], [3.99, 9.23, 8.63], [7.82, 10.52, 8.95], [6.17, 4.5, 10.22], [7.19, 7.99, 7.36], [0.9, 3.55, 7.56], [2.02, 1.9, 2.76], [9.37, 10.04, 6.83], [6.25, 1.57, 9.05], [2.54, 0.93, 0.06], [4.16, 0.9, 7.54], [9.15, 8.48, 9.92], [8.08, 1.35, 10.79], [1.79, 6.0, 6.39]], "Si": [[0.32, 3.07, 0.29], [0.88, 6.91, 1.22], [5.29, 4.01, 2.97], [8.17, 8.58, 3.58], [0.23, 2.49, 8.6]], "Ta": [[11.04, 9.68, 2.4], [3.64, 0.4, 5.85], [8.55, 1.14, 8.86], [5.82, 0.76, 3.46], [2.87, 8.32, 9.71], [7.61, 5.43, 0.61], [10.82, 4.45, 3.13], [8.71, 0.12, 5.5], [0.85, 1.25, 4.08], [2.72, 5.01, 4.97], [5.63, 8.52, 1.04], [3.26, 2.13, 1.29], [2.33, 4.9, 8.12], [8.61, 8.93, 8.1], [0.7, 0.08, 10.55], [6.61, 6.42, 6.31], [10.75, 7.18, 9.62]], "Ti": [[6.52, 2.65, 10.55], [7.98, 5.41, 3.71], [7.64, 4.92, 8.81]]}}, "density": {"method": "The volume that VASP's r²SCAN+rVV10 gave after the learned potential's quench.", "known_error": "It was 4% from the measured density (root mean square) in 45 oxide glasses and dense films.", "g_per_cm3": 6.35}, "thermal_conductivity": {"method": "Calculated by the harmonic theory of Allen and Feldman, in r²SCAN+rVV10 without spin, by our plane-wave PAW DFT code. That relaxed the cell's atoms again at its volume, to 0.003 eV/Å, and found its force constants by perturbation theory, at 500 eV and Γ. They were interpolated to 4×4×4 wavevectors, with the long-ranged forces of the Born charges. A mode's diffusivity sums its couplings to the others by the heat flux, and we gave that sum's delta function a Gaussian's standard deviation of 1.1 meV, which is four spacings of the lower half of the modes. The modes have Bose–Einstein statistics, and the structure is frozen at every temperature. Anharmonicity, the long free paths of sound waves, any electrons' heat and a film's interfaces are left out.", "known_error": "It usually reads low, and it failed its check on films. For about 55 bulk oxide glasses at room temperature, it gave a median 0.8 of the measured value, and 0.65 to 1.1 for eight in ten. About a quarter of those were measured as diffusivities, which we multiplied by our own heat capacities. For 19 oxide and nitride films the median was 0.8 too, but that range was 0.5 to 1.6, and it predicted the changes between one laboratory's films no better than assuming none. In–Zn and In–Ga–Zn oxides read 0.45 to 0.75, and no oxide of Hf or Zr could be checked. Other temperatures are nearly unchecked, and the cold values can be much lower still, as Si₃N₄'s was at 100 K.", "at_300_k_w_per_m_k": 0.653, "along_x_y_and_z_at_300_k_w_per_m_k": [0.641, 0.689, 0.628], "by_temperature_w_per_m_k": {"100 K": 0.338, "150 K": 0.456, "200 K": 0.541, "250 K": 0.605, "300 K": 0.653, "400 K": 0.716, "500 K": 0.753, "600 K": 0.777}}, "dielectric_response": {"method": "Perturbation theory in r²SCAN+rVV10 by our DFT code, on a shifted 2×2×2 mesh, with the ions' part from the harmonic modes at Γ. One soft mode can dominate that part in a cell.", "known_error": "These weren't themselves checked against measurements. In 356 oxide cells both constants were a median 2% above those of a method in VASP, whose static constant erred by about 25% against measured oxides. That one was 1.6 to 1.8 times too high for five of nine films with much La or Zr, and only 0.4 to 0.6 of the four highest measured constants, those of Nb₂O₅, SrTa₂O₆, LaLuO₃ and a bismuth borate.", "electronic_dielectric_constant": 3.94, "static_dielectric_constant": 18.8, "mean_born_charges_e": {"La": 4.36, "O": -2.33, "Si": 3.73, "Ta": 5.76, "Ti": 4.55}}, "notes_on_the_results": {"remarks": ["One melt gave no relaxation. The relaxation stalled."]}, "run_times": ["r²SCAN+rVV10 relaxation, perturbation theory with a field and Allen–Feldman sums in our DFT code (101 atoms): 452 s on 16 vCPUs (AMD EPYC)."]}